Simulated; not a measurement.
{"title": "A matched pair for the selective deposition of Mo: Mo(MeCp)(CO)₂(NO), with no inhibitor, on Si₃N₄ and on SiO₂", "precursor": "Mo(MeCp)(CO)₂(NO) [dicarbonyl(methylcyclopentadienyl)(nitrosyl)molybdenum]", "co-reactant": "H₂ [hydrogen]", "series": ["Selective deposition: Mo(MeCp)(CO)₂(NO) [dicarbonyl(methylcyclopentadienyl)(nitrosyl)molybdenum], with no inhibitor, on two surfaces. The first is each member in turn, and the second is amorphous SiO₂ with 4.1 OH per nm²", "Selective deposition: each precursor, with no inhibitor, on two surfaces. The first is amorphous Si₃N₄ with 4.3 NH₂ and 4.3 NH per nm², and the second is amorphous SiO₂ with 4.1 OH per nm²"], "method": "Plane-wave PAW DFT, on periodic slabs. Learned potentials quenched any glass and proposed the poses and paths, and r²SCAN+rVV10 refined the lowest, so it gives the structures, bond lengths and charges. The other functionals' energies are single points on those structures, with hybrids only where the slab has a gap. A lower pose or path may exist, and only a few sorts of first reaction were searched.", "known_errors": "Such calculations failed our test of whether they predict a measured selectivity. A kinetic rule, which we fixed beforehand, turned their energies into a call of growth on one surface, on the other, or with no selectivity. It was right for 22 of 50 published cases (44%), where always saying “no selectivity” is right for 25. Of the 25 selective cases it got 6 and had 3 backwards, and it called 9 of the other 25 selective. Where all the functionals agreed it was right for 19 of 38. On 24 further cases it got 11, as does that same guess. This tests the slabs, the energies and that rule together, and says nothing of any one energy's accuracy. The simpler comparisons of rates that are given here weren't tested themselves, and neither they nor the methods' agreement should be read as a forecast of whether or where a film grows. Each surface is one small, ideal patch, which is taken to stay as it is. A rate is that of the most reactive site that was found, however scarce, so a face with few such sites can seem as reactive as one with many. Steps, grain boundaries, dirt, later reactions, the precursor's decomposition in the gas and the growth of nuclei are left out, so a ratio of first steps' rates isn't a film's selectivity. This method's transition states missed our check against measurements: r²SCAN+rVV10 put 18 of 19, mostly of small molecules on silicon and metals, lower against the gas than experiments do, and was off by 0.38 eV on average (76% of their mean size, or 3.7 decades in a rate at 250 °C), and rev-vdW-DF2 by 0.30 eV (59%). A second check judged r²SCAN+rVV10's mean errors by pass marks that we fixed beforehand. Its measurements are mostly of small molecules, and its desorptions mostly of weakly bound ones, near 200 K. The 55 free-energy barriers to desorption from metals were 22% off, mostly too high, which passes, but is no better than guessing one value for all (rev-vdW-DF2 was 30% off, mostly too low, and misses). Without Au and Ag r²SCAN+rVV10's error is 32%, which would miss. The 31 on bare oxides and graphite were 18% off, which passes (rev-vdW-DF2 was 29% off, and misses). The 20 prefactors of desorption were 1.5 decades off, mostly too high, which only just passes, but is no better than guessing one value for all. The 16 free-energy barriers to a first reaction on metals were 26% off, mostly too low, which misses (rev-vdW-DF2 was 26% off, mostly too low, and misses). The 14 free-energy barriers to a layer's decomposition on metals were 51% off, mostly too high, which misses, and is no better than guessing one value for all (rev-vdW-DF2 was 50% off, and misses). The worst was four times too high, in a perfect layer that left its fragments no free site, and 3 more layers gave no value. The 10 chances that a precursor reacts at a collision were 4.2 decades off, too high in 8, which misses, and is no better than guessing one value for all (rev-vdW-DF2 was 4.0 decades off, too high in 8, and misses). About half of those references are our estimates from the dose that saturates a face, whereas the calculation is for its best site. The 12 chances that H₂ or CH₄ reacts at a collision with a metal were 1.6 decades off, too high in 12, which passes (rev-vdW-DF2 was 1.0 decades off, too high in 10, and passes). The 43 full layers' densities were 27% off, which misses. On metals the outcome was right for 42 of 43 molecules that react on heating, and 18 of 27 that leave whole, which misses. Another 5 of its slowest cases hadn't ended. No rate was checked for a precursor of Mo, Ru or Hf, on a native oxide, or for any precursor on a layer. The Si₃N₄ slab isn't in its lowest form. The values here count from the slab as it was prepared, unless they say otherwise. The SiO₂ slab isn't in its lowest form. The values here count from the slab as it was prepared, unless they say otherwise.", "definitions": "Energies are electronic ones, in eV, with no zero-point term. A binding energy, a top and a reaction energy count from the surface and the molecule apart, and are negative where they lie lower. A reaction's top is its highest saddle, or what stands in for one, and its products may lie higher still. Its barrier is that top above the whole molecule's bound state, as it's given. No barrier was searched between that state and the gas or a path's start, so the desorption barrier is taken as the binding's size. A reaction's values are those of the site where its path was followed, and its product may lie lower at another. A table of the fastest reaction's rates takes each method's own fastest at each temperature. A star marks what is bound to the surface, and ·H a molecule or ligand that has taken up a hydrogen.", "rates": {"about": "Rates are by transition-state theory, from each named method's energies on r²SCAN+rVV10's structures, with a value for each temperature. The spread is the range of the methods' logarithms. rev-vdW-DF2 and optB88-vdW are close kin, so their agreement shows little. Gases are ideal, with their translation, rigid rotation, symmetry number and spin. Calculated vibrations are r²SCAN+rVV10's harmonic ones, of the whole molecule and of the surface's light atoms that it engages. A small imaginary one counts as real, and any under 50 cm⁻¹ is raised to that. Estimated vibrations come from a rule of ours, which turns a gas's rigid motions into soft vibrations and is fitted to calculated ones, so their prefactors are only typical ones. On 919 calculated states, most of them outside that fit, it misses the free energy's thermal part by 12% on average (about 13-fold in a rate at 280 °C), and by far more with bulky ligands, so it's shifted to match a like calculated state where there is one. Where H₂ meets a precursor's fragment, the estimate for a top or an added product is instead the median of the like calculated ones, which misses those by 7% on average. Every site is taken to cover 0.2 nm², to match the calculated one, to ignore its neighbours and to trap each molecule that strikes it while it's empty. Desorption follows from that by detailed balance. “At once” marks a constant over kT/h, about 10¹³ s⁻¹, where this theory fails and no spread is given. A reaction's rate is how fast an unreacted site is converted for good, if that were its only reaction. A product can fall back until its by-product leaves, or until a further step uses it up, which is assumed to take a second. Only the time that a site spends unreacted is counted, so a rate can exceed that step's. The rate includes the wait for a molecule, so it can't exceed the collisions, and methods that all reach that limit may still differ on the barrier. Tunnelling, other conformers and a weakly bound molecule's free gliding are left out, so the spread isn't the whole error. These are single steps on an ideal face, and not rates of growth.", "celsius": [150, 250, 350], "pressures_Pa": {"precursor": 10, "co-reactant": 100}}, "surfaces": {"Si₃N₄": {"is": "amorphous Si₃N₄ with 4.3 NH₂ and 4.3 NH per nm²", "note": "This is one patch of 1.2 nm² of one glass, whose sites differ from each other and from other patches'. Its top has tetrahedra that share an edge, which may be unusually reactive.", "slab's_band_edges_from_the_vacuum_eV": {"r²SCAN+rVV10": {"highest_filled": -4.53, "lowest_empty": -0.76}, "HSE06-D3(BJ)": {"highest_filled": -5.15, "lowest_empty": -0.75}}}, "SiO₂": {"is": "amorphous SiO₂ with 4.1 OH per nm²", "note": "This is one patch of 1.5 nm² of one glass, whose sites differ from each other and from other patches'. It has strained small rings, and hollows about 5 Å deep.", "slab's_band_edges_from_the_vacuum_eV": {"r²SCAN+rVV10": {"highest_filled": -8.15, "lowest_empty": -1.93}, "HSE06-D3(BJ)": {"highest_filled": -9.09, "lowest_empty": -1.75}}}}, "precursor_on_the_clean_surfaces": {"Si₃N₄": {"cell": "1.16 nm², 105 atoms before the gas, 1×1 k-points and 540 eV", "doubts": ["Some of these results are doubtful; see the notes after them."], "whole_molecule": {"held_by": "no bond or hydrogen bond, going by distances", "shortest_distances_Å": {"its Mo to the face's H": 3.07}, "bader_charge_of_the_bound_molecule_e": -0.04, "binding_energy_eV": {"r²SCAN+rVV10": -0.87, "rev-vdW-DF2": -0.76, "optB88-vdW": -1.0, "HSE06-D3(BJ)": -1.0, "ωB97M-V": -0.97, "spread": "0.24 eV (28%)"}, "vibrations": "calculated", "desorption": {"log10_prefactor_per_second_at_250_C": 18.1, "log10_rate_constant_per_second": {"r²SCAN+rVV10": [9.0, 10.7, 11.9], "rev-vdW-DF2": [10.3, 11.8, 12.8], "optB88-vdW": [7.5, 9.5, 10.9], "HSE06-D3(BJ)": [7.4, 9.4, 10.8], "ωB97M-V": [7.8, 9.8, 11.1], "spread": [2.9, 2.4, 2.0]}}}, "fastest_reaction_by_r²SCAN+rVV10_at_250_C": {"equation": "Mo(MeCp)(CO)₂(NO) → Mo(MeCp)(CO)(NO)* + CO", "sort": "loss of its CO to the gas", "lengths_at_its_top_Å": {"Mo–C, parting": 2.54, "Mo–N, forming": 2.22}, "barrier_eV": {"r²SCAN+rVV10": 1.27, "rev-vdW-DF2": 1.29, "optB88-vdW": 1.26, "HSE06-D3(BJ)": 1.28, "ωB97M-V": 1.16, "spread": "0.13 eV (10%)"}, "top_eV": {"r²SCAN+rVV10": 0.4, "rev-vdW-DF2": 0.53, "optB88-vdW": 0.27, "HSE06-D3(BJ)": 0.28, "ωB97M-V": 0.19, "spread": "0.34 eV (85%)"}, "reaction_energy_with_the_by_product_in_the_gas_eV": {"r²SCAN+rVV10": 0.24, "rev-vdW-DF2": 0.35, "optB88-vdW": 0.14, "HSE06-D3(BJ)": -0.01, "ωB97M-V": -0.22, "spread": "0.57 eV (237%)"}, "desorption_barrier_of_the_by_product_eV": {"r²SCAN+rVV10": 0.2, "rev-vdW-DF2": 0.17, "optB88-vdW": 0.24, "HSE06-D3(BJ)": 0.2, "ωB97M-V": 0.2, "spread": "0.07 eV (35%)"}, "vibrations": "calculated", "log10_prefactor_per_second_at_250_C": 12.5}, "log10_rate_of_the_fastest_reaction_per_site_per_second": {"r²SCAN+rVV10": [-7.2, -6.1, -5.4], "rev-vdW-DF2": [-8.7, -7.3, -6.4], "optB88-vdW": [-5.6, -4.8, -4.3], "HSE06-D3(BJ)": [-5.7, -4.9, -4.4], "ωB97M-V": [-4.7, -4.1, -3.7], "spread": [4.0, 3.2, 2.7]}, "other_reactions": [{"equation": "N–H* + Mo(MeCp)(CO)₂(NO) → N–Mo(CO)₂(NO)* + MeCpH", "r²SCAN+rVV10": {"top_eV": 0.62, "reaction_energy_with_the_by_product_in_the_gas_eV": 0.72, "the_same_with_the_product_settled_to_a_lower_form_which_the_rates_do_not_use_eV": 0.35}}], "notes_on_the_results": {"doubts": ["D3's coefficients for Mo switch near these structures, by a step of about 0.09 eV for each such atom, so HSE06-D3(BJ)'s values are less sure."]}}, "SiO₂": {"cell": "1.45 nm², 101 atoms before the gas, 1×1 k-points and 540 eV", "doubts": ["Some of these results are doubtful; see the notes after them."], "whole_molecule": {"held_by": "2 hydrogen bonds between its O and the face's H", "shortest_distances_Å": {"its O to the face's H": 1.76}, "its_most_stretched_bond": "N–O, by 3%", "bader_charge_of_the_bound_molecule_e": 0.03, "binding_energy_eV": {"r²SCAN+rVV10": -1.17, "rev-vdW-DF2": -1.04, "optB88-vdW": -1.4, "HSE06-D3(BJ)": -1.32, "ωB97M-V": -1.34, "spread": "0.36 eV (31%)"}, "vibrations": "calculated", "desorption": {"log10_prefactor_per_second_at_250_C": 19.3, "log10_rate_constant_per_second": {"r²SCAN+rVV10": [6.5, 9.0, 10.6], "rev-vdW-DF2": [8.1, 10.2, 11.7], "optB88-vdW": [3.7, 6.7, 8.7], "HSE06-D3(BJ)": [4.7, 7.5, 9.4], "ωB97M-V": [4.5, 7.3, 9.2], "spread": [4.4, 3.5, 3.0]}}}, "fastest_reaction_by_r²SCAN+rVV10_at_250_C": {"equation": "O–H* + Mo(MeCp)(CO)₂(NO) → O–Mo(CO)₂(NO)* + MeCpH", "sort": "exchange of its MeCp with the face's O–H", "lengths_at_its_top_Å": {"O–H, parting": 0.98, "H–C, forming": 1.93, "Mo–O, forming": 2.52}, "barrier_eV": {"r²SCAN+rVV10": 1.79, "rev-vdW-DF2": 1.82, "optB88-vdW": 1.83, "HSE06-D3(BJ)": 1.87, "ωB97M-V": 2.08, "spread": "0.29 eV (16%)"}, "top_eV": {"r²SCAN+rVV10": 0.62, "rev-vdW-DF2": 0.78, "optB88-vdW": 0.43, "HSE06-D3(BJ)": 0.54, "ωB97M-V": 0.74, "spread": "0.35 eV (56%)"}, "reaction_energy_with_the_by_product_in_the_gas_eV": {"r²SCAN+rVV10": 0.56, "rev-vdW-DF2": 0.67, "optB88-vdW": 0.36, "HSE06-D3(BJ)": 0.55, "ωB97M-V": 0.63, "spread": "0.31 eV (55%)"}, "desorption_barrier_of_the_by_product_eV": {"r²SCAN+rVV10": 1.0, "rev-vdW-DF2": 0.9, "optB88-vdW": 1.02, "HSE06-D3(BJ)": 0.94, "ωB97M-V": 1.04, "spread": "0.14 eV (14%)"}, "vibrations": "calculated", "log10_prefactor_per_second_at_250_C": 14.2}, "log10_rate_of_the_fastest_reaction_per_site_per_second": {"r²SCAN+rVV10": [-9.2, -7.7, -6.6], "rev-vdW-DF2": [-11.1, -9.2, -7.9], "optB88-vdW": [-7.5, -5.8, -5.0], "HSE06-D3(BJ)": [-8.4, -6.9, -6.0], "ωB97M-V": [-8.6, -7.2, -6.3], "spread": [3.6, 3.4, 2.9]}, "other_reactions": [{"equation": "Mo(MeCp)(CO)₂(NO) → Mo(MeCp)(CO)(NO)* + CO", "doubts": ["Some of these results are doubtful; see the notes after them."], "r²SCAN+rVV10": {"top_eV": 0.8, "reaction_energy_with_the_by_product_in_the_gas_eV": 0.7}, "notes_on_the_results": {"doubts": ["Another proposed path, which might be lower, came to nothing in DFT."]}}], "notes_on_the_results": {"doubts": ["D3's coefficients for Mo switch near these structures, by a step of about 0.09 eV for each such atom, so HSE06-D3(BJ)'s values are less sure."]}}}, "co_reactant_on_what_the_precursor_leaves_at_250_C": {"Si₃N₄": {"the_fragment": "It's the product of Mo(MeCp)(CO)₂(NO) → Mo(MeCp)(CO)(NO)* + CO. The fragment is taken as given. By r²SCAN+rVV10 at 250 °C and 10 Pa it forms at 10^-6.1 s⁻¹ for each site. An atom that is called the face's may be the fragment's.", "cell": "1.16 nm², 123 atoms before the gas, 1×1 k-points and 540 eV", "whole_molecule": {"held_by": "no bond or hydrogen bond, going by distances", "shortest_distances_Å": {"its H to the face's N": 2.69}, "bader_charge_of_the_bound_molecule_e": -0.01, "binding_energy_eV": {"r²SCAN+rVV10": -0.09, "rev-vdW-DF2": -0.09, "optB88-vdW": -0.11, "HSE06-D3(BJ)": -0.11, "ωB97M-V": -0.11, "spread": "0.02 eV"}, "vibrations": "calculated", "desorption": {"log10_rate_constant_per_second": {"r²SCAN+rVV10": ["at once", "at once", "at once"], "rev-vdW-DF2": ["at once", "at once", "at once"], "optB88-vdW": ["at once", "at once", "at once"], "HSE06-D3(BJ)": ["at once", "at once", "at once"], "ωB97M-V": ["at once", "at once", "at once"]}}}, "fastest_reaction_by_r²SCAN+rVV10_at_250_C": {"equation": "Mo(MeCp)(CO)(NO)* + H₂ → Mo(MeCp)(CO)(NO)(H₂), which leaves the face", "sort": "displacement of the whole fragment from the face", "lengths_at_its_top_Å": {"Mo–N, parting": 2.74, "Mo–H, forming": 1.76}, "barrier_eV": {"r²SCAN+rVV10": 0.95, "rev-vdW-DF2": 1.02, "optB88-vdW": 1.05, "HSE06-D3(BJ)": 1.0, "ωB97M-V": 1.06, "spread": "0.11 eV (12%)"}, "top_eV": {"r²SCAN+rVV10": 0.86, "rev-vdW-DF2": 0.93, "optB88-vdW": 0.93, "HSE06-D3(BJ)": 0.89, "ωB97M-V": 0.95, "spread": "0.09 eV (10%)"}, "reaction_energy_with_the_by_product_in_the_gas_eV": {"r²SCAN+rVV10": 1.03, "rev-vdW-DF2": 0.97, "optB88-vdW": 1.22, "HSE06-D3(BJ)": 1.15, "ωB97M-V": 1.12, "spread": "0.25 eV (24%)"}, "desorption_barrier_of_the_by_product_eV": {"r²SCAN+rVV10": 0.91, "rev-vdW-DF2": 0.79, "optB88-vdW": 1.03, "HSE06-D3(BJ)": 1.0, "ωB97M-V": 0.99, "spread": "0.24 eV (26%)"}, "vibrations": "calculated", "log10_prefactor_per_second_at_250_C": 10.9}, "log10_rate_of_the_fastest_reaction_per_site_per_second": {"r²SCAN+rVV10": [-7.9, -5.8, -4.3], "rev-vdW-DF2": [-8.7, -6.4, -4.9], "optB88-vdW": [-8.8, -6.5, -4.9], "HSE06-D3(BJ)": [-8.3, -6.1, -4.6], "ωB97M-V": [-9.0, -6.6, -5.0], "spread": [1.1, 0.8, 0.7]}, "other_reactions": [{"equation": "Mo(MeCp)(CO)(NO)* + H₂ → MoH(MeCp)(CO)(NO)* + H*, with that H on an atom that held the fragment", "doubts": ["Its top is the highest structure on the lowest way through all that DFT's search calculated, and may be no true saddle.", "Some of these results are doubtful; see the notes after them."], "r²SCAN+rVV10": {"top_eV": 0.91}, "notes_on_the_results": {"doubts": ["At 250 °C its product mostly falls back.", "A stretch of that way, between two like minima, has no located saddle, and a higher one may lie there.", "At its path's end the fragment's metal has lost its last bond to the face, which the equation doesn't show."]}}, {"equation": "Mo(MeCp)(CO)(NO)* + H₂ → MoH(CO)(NO)* + MeCpH", "r²SCAN+rVV10": {"top_eV": 1.24, "reaction_energy_with_the_by_product_in_the_gas_eV": 1.13}}]}, "SiO₂": {"the_fragment": "It's the product of O–H* + Mo(MeCp)(CO)₂(NO) → O–Mo(CO)₂(NO)* + MeCpH. The fragment is taken as given. By r²SCAN+rVV10 at 250 °C and 10 Pa it forms at 10^-7.7 s⁻¹ for each site. An atom that is called the face's may be the fragment's.", "cell": "1.45 nm², 107 atoms before the gas, 1×1 k-points and 540 eV", "whole_molecule": {"held_by": "no bond or hydrogen bond, going by distances", "shortest_distances_Å": {"its H to the face's Mo": 2.08}, "its_most_stretched_bond": "H–H, by 4%", "bader_charge_of_the_bound_molecule_e": 0.01, "binding_energy_eV": {"r²SCAN+rVV10": -0.31, "rev-vdW-DF2": -0.26, "optB88-vdW": -0.26, "HSE06-D3(BJ)": -0.32, "ωB97M-V": -0.34, "spread": "0.08 eV (26%)"}, "vibrations": "calculated", "desorption": {"log10_prefactor_per_second_at_250_C": 14.9, "log10_rate_constant_per_second": {"r²SCAN+rVV10": [12.5, 12.9, "at once"], "rev-vdW-DF2": ["at once", "at once", "at once"], "optB88-vdW": ["at once", "at once", "at once"], "HSE06-D3(BJ)": [12.4, 12.9, "at once"], "ωB97M-V": [12.1, 12.6, 13.0]}}}, "fastest_reaction_by_r²SCAN+rVV10_at_250_C": {"equation": "Mo(CO)₂(NO)* + H₂ → Mo(CO)(NO)(H₂)* + CO", "doubts": ["Some of these results are doubtful; see the notes after them."], "sort": "displacement of the fragment's CO", "lengths_at_its_top_Å": {"Mo–C, parting": 3.67, "Mo–H, forming": 1.73}, "barrier_eV": {"r²SCAN+rVV10": 1.64, "rev-vdW-DF2": 1.67, "optB88-vdW": 1.64, "HSE06-D3(BJ)": 1.52, "ωB97M-V": 1.22, "spread": "0.45 eV (27%)"}, "top_eV": {"r²SCAN+rVV10": 1.33, "rev-vdW-DF2": 1.42, "optB88-vdW": 1.38, "HSE06-D3(BJ)": 1.2, "ωB97M-V": 0.88, "spread": "0.54 eV (41%)"}, "reaction_energy_with_the_by_product_in_the_gas_eV": {"r²SCAN+rVV10": 1.46, "rev-vdW-DF2": 1.47, "optB88-vdW": 1.54, "HSE06-D3(BJ)": 1.33, "ωB97M-V": 1.03, "spread": "0.51 eV (35%)"}, "desorption_barrier_of_the_by_product_eV": {"r²SCAN+rVV10": 0.33, "rev-vdW-DF2": 0.28, "optB88-vdW": 0.38, "HSE06-D3(BJ)": 0.2, "ωB97M-V": 0.29, "spread": "0.18 eV (55%)"}, "vibrations": "calculated", "log10_prefactor_per_second_at_250_C": 13.2, "notes_on_the_results": {"doubts": ["Its saddle is very loose, or another motion's."]}}, "log10_rate_of_the_fastest_reaction_per_site_per_second": {"r²SCAN+rVV10": [-12.1, -8.9, -6.8], "rev-vdW-DF2": [-13.1, -9.7, -7.5], "optB88-vdW": [-12.6, -9.4, -7.2], "HSE06-D3(BJ)": [-10.6, -7.7, -5.8], "ωB97M-V": [-6.7, -4.6, -3.2], "spread": [6.4, 5.1, 4.3]}, "other_reactions": [{"equation": "Mo(CO)₂(NO)* + H₂ → MoH(CO)₂(NO)* + H*, with that H on an atom that held the fragment", "r²SCAN+rVV10": {"top_eV": 0.67, "reaction_energy_eV": 0.55}, "notes_on_the_results": {"doubts": ["At 250 °C its product mostly falls back."]}}]}}, "comparison": {"about": "These are calculated steps on ideal slabs, and no forecast of whether or where a film grows, even where the methods agree. A rule that we built on such steps called 22 of 50 published cases of selective deposition rightly (44%), where always saying “no selectivity” gets 25. What follows comes from the same states as the rates above. The precursor's uptake is how often an empty site gains it for at least a second. Where the bound molecule stays that long, every collision is assumed to count, less any that a calculated saddle before that state turns back. Otherwise it's the collisions times the chance of its likeliest reaction that leaves its central atom there. It has a range where a product can fall back or carry that atom off, or where the whole molecule, if it ignored its neighbours, would fill most sites but leaves within a second, as the further step that uses that state up takes a second or no time. Where r²SCAN+rVV10 has a by-product leave within that second, its calculated exit is the further step, and gives no range.", "log10_of_the_precursor's_uptake_on_Si₃N₄_over_that_on_SiO₂": {"r²SCAN+rVV10": [2.0, 1.5, 1.2], "rev-vdW-DF2": [2.5, 1.9, 1.5], "optB88-vdW": ["-9.8 to 1.3", 1.0, 0.7], "HSE06-D3(BJ)": [2.6, 2.0, 1.6], "ωB97M-V": [3.7, 3.1, 2.6], "spread": [13.5, 2.1, 1.9]}, "at_250_C": "By r²SCAN+rVV10, on Si₃N₄ the precursor is taken up by reacting (Mo(MeCp)(CO)₂(NO) → Mo(MeCp)(CO)(NO)* + CO), at about 10^-6 s⁻¹. On SiO₂ the precursor is taken up by reacting (O–H* + Mo(MeCp)(CO)₂(NO) → O–Mo(CO)₂(NO)* + MeCpH), at about 10^-8 s⁻¹. Its calculated uptake is at least tenfold faster on Si₃N₄ by all 5 methods. It's under 10^-4 s⁻¹ on both by all 5 methods."}, "run_times": {"about": "Measured hours of all the calculations that this pair draws on, most of which other records share. A card is a GPU.", "programs": ["dft", "dft", "PET-MAD-S 1.6.0", "simple-dftd3 1.7"], "r²SCAN+rVV10": {"core_hours": 694.26, "card_hours": 0.13}, "rev-vdW-DF2": {"core_hours": 21.58}, "optB88-vdW": {"core_hours": 23.36}, "HSE06-D3(BJ)": {"core_hours": 92.46, "card_hours": 0.03}, "ωB97M-V": {"core_hours": 384.47, "card_hours": 0.06}, "searches, and other runs": {"core_hours": 246.24, "card_hours": 0.24}}}